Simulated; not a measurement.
{"formula": "CeCuH4", "space_group": "Ama2", "property": "lattice thermal conductivity", "of": {"temperature_K": 600}, "method": {"name": "the phonons' Boltzmann equation with three-phonon, four-phonon and isotope scattering but none by electrons or spins, and wave-like tunnelling between branches, on forces from r²SCAN", "program": "The DFT code, phono3py 4.13 and FourPhonon 1.3, with our own scripts for the force constants", "known_error": "In our tests near 300 K, some in PBEsol, crystals that were too anharmonic for this method or had imaginary modes came out at 0.3 to 4 times the measured value."}, "notes": ["The crystal is taken as perfectly ordered, and any mixing of its elements on one kind of site, as in a solid solution, would usually lower the conductivity, and greatly if their masses differ widely.", "The supercells' electrons are smeared by 0.2 eV, which weakens any anomaly that comes from the Fermi surface.", "Wavevectors q are in the reciprocal axes of the conventional cell. After ≡ comes the shortest equivalent one.", "The remaining notes are on the crystal's structure and ground state.", "r²SCAN leaves the 4f electron of trivalent Ce at the Fermi level, which can make an insulator a metal. A partly filled 4f shell has several states in r²SCAN, and a calculation can end in one that is up to 0.1 eV per atom above the lowest.", "r²SCAN can give a metal moments that are too large, or that the real one lacks, and can choose the wrong order."], "caution": "Some of these results are doubtful; see the notes after them.", "structure": {"cell": {"a": 4.725, "b": 11.832, "c": 4.188}, "sites": [["Ce", "4b", 0.25, 0.1358, 0], ["Cu", "4b", 0.25, 0.4151, 0.0138], ["H", "4a", 0, 0, 0.3358], ["H", "4b", 0.25, 0.4298, 0.3981], ["H", "8c", 0.0026, 0.1888, 0.4805]], "relaxed_in": "r²SCAN", "starting_structure": "a calculated one from the Alexandria database"}, "values": {"conductivity_W_per_m_K": null}, "ground_state": {"method": "r²SCAN", "program": "dft", "energy_above_hull_meV_per_atom": 0, "magnetic_order": "antiferromagnetic", "kind_of_order_is_decided_in_this_method": false}, "notes_on_the_results": {"notes": ["The conductivity isn't settled, since in displacements as large as thermal motion's at 600 K the cubic forces are 36.2% of the harmonic ones, and we trust force constants of the lattice at rest only up to 30%. The fitted force constants give no imaginary phonon.", "Its phonons' widths are on average 11.3% of their frequencies, where we trust this perturbation theory only up to 8%. The solution itself came to 3.82 W/(m K), as a mean over directions. That and the figures below may be far off, and count as no values. In our tests, crystals that were too anharmonic mostly came out at 0.4 to 0.9 times their measured conductivities, but CuI at 4 times. The force constants were fitted to the forces in 58 randomly displaced supercells, without the long-range forces of Born charges, which need a gap.", "By direction, the solution came to 3.60 W/(m K) along a, 4.09 along b and 3.75 along c.", "The forces are those of the antiferromagnetic state that was calculated, at 0 K. Its spins then have less symmetry than the crystal, so the fit averages the force constants over their domains, and misses the harmonic forces by 1.1%. Heat that the spins carry is left out, and so is their scattering of phonons. That scattering would lower the lattice's part, above all where the spins are disordered. In r²SCAN the crystal has no gap, or one of under 0.1 eV. Heat that electrons carry, which is most of a good metal's, is left out, and so is their scattering of phonons. In our test, InAs, InSb and black phosphorus, whose calculated gaps are under 0.1 eV, came within 13% of their measured conductivities. Cu, TiC and θ-TaN came within 15% of the lattice's part in published calculations that have that scattering, but W was 4 times as high. Al was about 2 to 3.5 times as high as published even without it. TiN, HfN, TaC and NbC, which were checked for their high values, were 4 to 9 times as high as published lattice parts.", "The heat capacity is 3.26 MJ/(m³ K). In displacements as large as classical thermal motion's, the cubic forces are 36% of the harmonic ones. The strongest bonds set that figure, which says little of a loosely held atom. Over all the modes, most of which carry little heat, the phonons' widths are on average 11.3% of their frequencies. Four-phonon collisions make 9% of the scattering of those that carry the heat.", "Half of the heat is carried by phonons below 65 cm⁻¹, and nine tenths below 119, in a spectrum that reaches 1476 and whose widest gap runs from 175 to 516. Half is carried by free paths of over 15 nm, in modes that hold 1.2% of the heat capacity. Half is carried by phonons that are faster than 2.7 km/s, and half by those that live longer than 5.7 ps. These medians follow whichever modes still carry the heat, so more scattering can raise them.", "By frequency, 22% of the heat is carried below 40 cm⁻¹, and from there, in steps of 20 cm⁻¹, the shares are 23, 20, 17, 8, 3 and 3%, with 4% above 160. By branch, counted from the lowest at each wavevector, the first 6 carry 25, 28, 24, 3, 7 and 4%, and the other 30 together 9%.", "These are the 8 modes with the largest shares of the heat on this mesh of 594 wavevectors, each with its number of equivalent wavevectors, its frequency, speed and lifetime, and their joint share: branch 3 at q = (0, 1/3, 1/11), ×4, 58 cm⁻¹, 4.7 km/s, 12 ps, 3.3%; branch 3 at q = (0, 1/3, 0), ×2, 51 cm⁻¹, 5.1 km/s, 14 ps, 3.0%; branch 1 at q = (0, 0, 1/11), ×2, 21 cm⁻¹, 2.9 km/s, 59 ps, 2.7%; branch 2 at q = (0, 1/3, 0), ×2, 26 cm⁻¹, 2.7 km/s, 45 ps, 2.6%; branch 3 at q = (1/9, 1/3, 1/11), ×8, 65 cm⁻¹, 4.2 km/s, 5.8 ps, 2.1%; branch 3 at q = (1/9, 0, 0), ×2, 38 cm⁻¹, 4.6 km/s, 15 ps, 2.0%; branch 3 at q = (0, 0, 1/11), ×2, 32 cm⁻¹, 4.3 km/s, 18 ps, 1.9%; branch 2 at q = (1/9, 1/3, 0), ×4, 38 cm⁻¹, 3.2 km/s, 14 ps, 1.8%. The modes nearest Γ also stand for the longer waves that the mesh misses, so their shares, and those of the lowest frequencies, depend on the mesh.", "It would be 9% higher without four-phonon scattering, the same with one isotope of each element, and the same by relaxation times. Tunnelling between modes gives 14% of it, or 0.53 W/(m K), which is left out of the shares of the heat above. Our own correction for the longest sound waves, which phono3py's mesh samples poorly, gives 12% of the conductivity. In grains of 100 nm, whose walls scatter every phonon, it is 3.12 W/(m K), or 82% as much. That includes 0.53 W/(m K) of tunnelling, which was calculated again with the walls' scattering added to the modes' widths. Of the heat in those grains, tunnelling aside, half is carried below 74 cm⁻¹ and nine tenths below 132, and the lowest three branches carry 73%. With tunnelling, the conductivity within such a grain is 3.10 W/(m K) along a, 3.22 along b and 3.05 along c. Tunnelling isn't calculated again for the mean values without four-phonon scattering and with one isotope of each element, but is held at 0.53 W/(m K).", "By the fitted force constants, the lowest optical mode at Γ is 86 cm⁻¹, moving the atoms mostly along a, with 53% of its kinetic energy on Cu and 46% on Ce; and the lowest mode of the waves that double the cell, at the zone-boundary point q = (0, 0, 1) ≡ (0, 1, 0), is 56 cm⁻¹, moving the atoms mostly along a, with 62% of its kinetic energy on Ce and 36% on Cu. A mode can be low because its atoms are heavy, so these shares needn't show which atom is held most loosely.", "At 600 K its phonons are strongly damped. Heat then also shifts their frequencies, which is left out, and can change the value by a third or more. Hydrogen's zero-point motion is large, and its effect on the force constants is left out. In our test, r²SCAN gave LiH 1.5 times its measured conductivity, and NaH 3 times a pressed pellet's.", "Its stability wasn't tested further by a spectrum from frozen waves.", "The remaining notes are on the crystal's structure and ground state.", "The magnetic order is undecided, since the lowest states are too close to rank with confidence.", "The ground state's bands, in r²SCAN, touch or overlap only slightly, and that functional can close a real gap."]}, "run_times": {"this_property": ["Drawing of randomly displaced supercells: 4 s on 4 vCPUs (AMD EPYC).", "r²SCAN single point, 62 runs (spin-polarised): from 64 s (72 atoms, 24 k-points) to 10 min (120 atoms, 36 k-points) on 16 vCPUs, summing to 3.3 h.", "phono3py and FourPhonon, phonon Boltzmann transport with three-phonon scattering and randomly sampled four-phonon processes, after a fit of force constants to given forces (12 atoms, 594 three-phonon q-points): 3.0 min on 16 vCPUs (AMD EPYC).", "Together these used 54 vCPU-hours."]}}